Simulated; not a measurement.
{"material": "amorphous SiO₂/largely crystalline HfO₂ with an oxide layer of 75% Mo and 25% In", "family": "dipole layers between amorphous silica and largely crystalline hafnia", "design": {"dopant": "Mo", "codopant": "In", "share": 25}, "added_cations_1e14_per_cm2": {"In": 1.81, "Mo": 5.44}, "method": "Learned potentials made this structure. NEP89 quenched the two films, and PET-MAD relaxed them, and then, with every mass set to 25 u, melted the middle of the stack at 5000 K, held it at 3200 K for 4.5 ps, cooled it to 1400 K in 9 ps and then to 100 K, and relaxed it. r²SCAN at 500 eV (PAW, Γ point, dipole correction) then relaxed it for up to 12 steps, towards 0.12 eV/Å. Atoms tagged 0 stayed where the potentials put them, and those tagged 2 moved as one body. The undoped stacks' and crystalline oxides' values were calculated beforehand in the DFT code, with the same PAW files. A threshold shift is the vacuum step of a blank, which is the same stack with a layer of HfO₂, less this stack's.", "check_against_measurements": "This method missed its check: for six elements, differences between mean shifts were 0.32 V off, where 0.25 was allowed and predicting no change gives 0.44. That supports a large change's direction, and not its size. The other quantities are unchecked. No measured shift was compared for In. No measured shift was compared for Mo.", "limits": "There is no silicon channel, gate metal or fixed charge, and the layer was put at the interface by hand. The potentials have no explicit long-range electrostatics. PET-MAD's energies favour large dipoles more than r²SCAN's do, so it probably exaggerates differences between layers. The slab's free faces can set its gap. The melt's height is fixed by an assumed volume for each oxide, which the added thickness mostly repeats.", "note": "This is one small glass. Its step scatters from glass to glass by 0.6 to 1.2 V, depending on the layer, so only the mean of many is a prediction. A state's shares are as the DFT code divides it among the atoms, and another division would give other shares.", "zero_of_the_shifts": "The blank only adds HfO₂ to HfO₂, which should shift nothing, yet its vacuum step lies 0.26 ± 0.05 V from that of the stack with no layer, for an unknown cause. So the zero of these shifts is unsure by about that much, and those from the blank were mostly more negative than the measured ones.", "threshold_shift_of_all_cells_V": {"mean": -0.289, "standard_error": 0.073, "cells": 125, "mean_from_the_stack_with_no_layer": -0.028}, "r2SCAN": {"vacuum_step_hafnia_less_silica_eV": -1.004, "slab_gap_eV": 2.395, "highest_filled_state_shares": {"O": 0.95, "Si": 0.02, "Hf": 0.0, "In": 0.02, "Mo": 0.0}, "lowest_empty_state_shares": {"O": 0.38, "Si": 0.02, "Hf": 0.0, "In": 0.0, "Mo": 0.6}, "threshold_shift_V": -0.818, "largest_force_left_eV_per_angstrom": 0.117, "dopants": {"In": {"effective_coordination_number": 4.64, "oxygen_bond_angstrom": 2.104, "share_of_its_oxygens_on_Si": 0.67, "share_of_its_oxygens_on_Hf": 0.0}, "Mo": {"effective_coordination_number": 3.81, "oxygen_bond_angstrom": 1.776, "share_of_its_oxygens_on_Si": 0.24, "share_of_its_oxygens_on_Hf": 0.44}}, "Si_O_Si_bridges": 41, "oxygens_on_one_Si": 14, "O_O_bonds": 0}, "structure_from_the_learned_potentials": {"cell_angstrom": [10.5, 10.5, 30.0], "elements": "O O Si O O O O O O Si Si Si Si O O Si O Si O O O Si Si O O Si O O Si O O O O Si O Si Si O O Si O O O O O O O O Si O O O Si O O O O Si Si Si Si O Si Si O O O O O Si O O Hf O O Hf O Hf Hf O O O Hf Hf O O Hf O Hf O Hf O O O Hf O Hf O O O O O Hf O O O O O O O O O O O O O O O O Hf O O Hf Hf O O O Hf O O Hf Hf O O O Hf O O Hf Hf O Hf Hf Hf O In O O O O O Mo Mo O O Mo In O O O O O Mo O Mo O O O O Mo O O O", "tags": "11001001010010001110111011101010100111100110100101100101011000010011101021212121212121112222221211111221222211121111211111121122221122221221212211111111111111111111111111111", "positions_angstrom": [[2.937, 9.105, 14.415], [4.295, 8.584, 9.723], [0.344, 5.976, 6.032], [9.718, 9.804, 5.22], [5.061, 2.733, 13.004], [4.152, 6.838, 7.719], [7.251, 0.693, 5.105], [5.214, 8.437, 18.85], [0.529, 8.757, 7.339], [7.77, 0.443, 10.738], [0.458, 9.596, 8.711], [3.5, 6.407, 6.292], [2.693, 5.91, 12.247], [6.832, 5.11, 6.582], [0.654, 3.058, 7.764], [5.507, 4.121, 6.45], [6.852, 10.332, 9.571], [9.406, 8.614, 11.053], [8.083, 5.5, 9.045], [6.113, 8.684, 7.724], [2.774, 4.58, 9.169], [3.967, 3.414, 9.062], [9.189, 5.647, 10.236], [4.323, 5.068, 5.835], [0.256, 8.637, 11.967], [2.915, 8.622, 10.59], [7.105, 1.611, 14.343], [5.189, 3.599, 7.958], [1.349, 2.024, 8.755], [5.562, 2.706, 5.578], [9.188, 4.608, 11.495], [8.28, 10.356, 7.308], [8.888, 1.429, 10.167], [6.818, 10.139, 7.991], [4.544, 0.043, 5.188], [1.318, 8.958, 17.319], [6.113, 1.505, 13.102], [0.187, 5.444, 9.556], [9.665, 9.147, 9.543], [5.759, 1.071, 5.742], [3.595, 9.379, 7.339], [6.596, 4.638, 11.994], [9.487, 2.521, 13.575], [9.48, 6.137, 6.962], [2.865, 9.637, 11.846], [8.721, 3.647, 7.312], [3.735, 7.748, 5.33], [1.737, 9.087, 9.577], [0.486, 8.895, 5.705], [0.97, 2.89, 10.157], [8.924, 7.077, 10.961], [1.92, 6.02, 6.51], [4.563, 8.34, 8.143], [6.859, 6.681, 17.201], [1.916, 9.595, 5.26], [4.665, 3.412, 10.513], [0.292, 7.362, 5.136], [5.141, 4.018, 11.977], [8.428, 2.497, 14.793], [8.717, 0.44, 5.836], [3.476, 9.358, 5.71], [0.119, 4.393, 5.553], [10.071, 3.192, 6.547], [1.419, 4.516, 10.069], [9.642, 1.796, 5.835], [0.574, 0.648, 8.335], [4.086, 5.163, 12.463], [2.991, 2.085, 8.726], [6.877, 1.371, 11.708], [8.234, 5.179, 7.449], [8.309, 9.657, 11.629], [5.866, 0.78, 7.338], [6.581, 5.932, 23.369], [3.032, 3.226, 20.988], [4.832, 7.045, 23.078], [4.67, 4.531, 20.829], [6.579, 4.559, 24.841], [6.696, 1.57, 19.174], [1.333, 3.268, 24.469], [5.139, 5.418, 18.94], [3.083, 4.559, 24.84], [5.442, 2.88, 20.058], [8.332, 8.518, 24.464], [4.779, 9.513, 20.715], [1.334, 9.774, 22.882], [3.018, 5.681, 21.225], [8.496, 4.462, 20.834], [10.149, 3.208, 21.235], [3.08, 5.932, 23.366], [3.081, 9.809, 24.841], [10.082, 0.685, 23.365], [10.082, 4.562, 24.841], [3.082, 2.118, 24.895], [6.582, 7.368, 24.894], [1.399, 9.414, 20.725], [1.333, 4.523, 22.885], [1.327, 4.458, 20.763], [6.567, 5.515, 21.156], [0.829, 5.694, 19.139], [8.139, 8.876, 15.788], [2.434, 1.114, 13.591], [8.33, 4.523, 22.886], [8.332, 3.268, 24.468], [2.796, 9.554, 17.372], [10.082, 2.12, 24.893], [3.081, 7.368, 24.891], [4.832, 1.797, 23.078], [10.082, 7.371, 24.892], [4.606, 0.505, 19.128], [9.773, 6.987, 17.452], [1.303, 7.773, 16.146], [8.33, 9.773, 22.881], [1.048, 8.323, 18.818], [0.089, 9.95, 17.059], [6.562, 8.324, 21.015], [9.997, 0.384, 21.274], [8.331, 7.048, 23.077], [3.595, 3.025, 17.984], [6.653, 0.227, 17.543], [8.686, 10.454, 16.99], [3.176, 0.484, 21.263], [6.698, 0.43, 20.954], [4.764, 9.83, 17.428], [6.581, 0.682, 23.368], [0.982, 4.951, 15.866], [1.212, 2.978, 19.27], [10.081, 9.811, 24.834], [1.333, 8.518, 24.465], [4.831, 9.77, 22.884], [1.333, 1.8, 23.078], [8.344, 9.515, 20.694], [10.149, 1.794, 19.821], [4.833, 4.521, 22.883], [6.582, 2.118, 24.894], [6.582, 9.809, 24.84], [4.832, 8.516, 24.467], [10.088, 5.698, 21.284], [8.331, 1.799, 23.077], [3.081, 0.682, 23.369], [2.958, 1.791, 19.631], [1.331, 7.048, 23.076], [6.649, 7.042, 19.405], [10.081, 5.934, 23.369], [4.833, 3.267, 24.467], [7.996, 4.026, 15.052], [8.059, 5.12, 13.346], [9.765, 6.367, 14.219], [8.267, 2.852, 19.611], [5.26, 0.111, 13.294], [6.389, 2.986, 17.525], [1.651, 4.825, 11.634], [1.152, 10.112, 12.771], [3.709, 0.122, 14.293], [2.09, 6.4, 13.682], [6.947, 6.739, 14.245], [10.062, 6.949, 19.116], [9.735, 2.574, 11.593], [0.511, 0.845, 11.756], [10.09, 8.318, 20.738], [4.245, 0.718, 15.871], [5.343, 8.581, 15.825], [2.747, 7.113, 11.181], [6.85, 7.642, 15.736], [8.42, 5.832, 19.357], [4.994, 4.061, 17.599], [3.121, 8.482, 20.763], [8.932, 1.662, 16.111], [1.34, 0.504, 19.467], [0.303, 10.085, 14.23], [0.823, 6.39, 15.032], [8.198, 8.333, 19.034], [8.704, 0.441, 19.032], [4.746, 4.792, 16.1]]}, "structure_after_r2SCAN": {"cell_angstrom": [10.5, 10.5, 30.0], "elements": "O O Si O O O O O O Si Si Si Si O O Si O Si O O O Si Si O O Si O O Si O O O O Si O Si Si O O Si O O O O O O O O Si O O O Si O O O O Si Si Si Si O Si Si O O O O O Si O O Hf O O Hf O Hf Hf O O O Hf Hf O O Hf O Hf O Hf O O O Hf O Hf O O O O O Hf O O O O O O O O O O O O O O O O Hf O O Hf Hf O O O Hf O O Hf Hf O O O Hf O O Hf Hf O Hf Hf Hf O In O O O O O Mo Mo O O Mo In O O O O O Mo O Mo O O O O Mo O O O", "tags": "11001001010010001110111011101010100111100110100101100101011000010011101021212121212121112222221211111221222211121111211111121122221122221221212211111111111111111111111111111", "positions_angstrom": [[2.88, 9.042, 14.376], [4.288, 8.588, 9.721], [0.344, 5.976, 6.032], [9.718, 9.804, 5.22], [5.019, 2.672, 12.986], [4.152, 6.838, 7.719], [7.251, 0.693, 5.105], [5.057, 8.371, 18.814], [0.529, 8.757, 7.339], [7.761, 0.427, 10.735], [0.458, 9.596, 8.711], [3.5, 6.407, 6.292], [2.708, 5.885, 12.23], [6.832, 5.11, 6.582], [0.654, 3.058, 7.764], [5.507, 4.121, 6.45], [6.836, 10.327, 9.569], [9.393, 8.594, 11.044], [8.082, 5.488, 9.042], [6.113, 8.684, 7.724], [2.775, 4.564, 9.169], [3.968, 3.399, 9.059], [9.187, 5.628, 10.235], [4.323, 5.068, 5.835], [0.234, 8.606, 11.966], [2.908, 8.607, 10.588], [7.058, 1.564, 14.348], [5.189, 3.599, 7.958], [1.348, 2.023, 8.753], [5.562, 2.706, 5.578], [9.186, 4.586, 11.486], [8.28, 10.356, 7.308], [8.881, 1.403, 10.153], [6.818, 10.139, 7.991], [4.544, 0.043, 5.188], [1.198, 8.903, 17.312], [6.083, 1.453, 13.093], [0.186, 5.432, 9.554], [9.665, 9.14, 9.539], [5.759, 1.071, 5.742], [3.595, 9.379, 7.339], [6.608, 4.546, 12.015], [9.418, 2.532, 13.581], [9.48, 6.137, 6.962], [2.838, 9.61, 11.852], [8.721, 3.647, 7.312], [3.735, 7.748, 5.33], [1.731, 9.077, 9.579], [0.486, 8.895, 5.705], [0.961, 2.878, 10.152], [8.908, 7.06, 10.948], [1.92, 6.02, 6.51], [4.563, 8.34, 8.143], [6.752, 6.63, 17.171], [1.916, 9.595, 5.26], [4.67, 3.375, 10.502], [0.292, 7.362, 5.136], [5.137, 3.963, 11.972], [8.365, 2.461, 14.818], [8.717, 0.44, 5.836], [3.476, 9.358, 5.71], [0.119, 4.393, 5.553], [10.071, 3.192, 6.547], [1.416, 4.5, 10.065], [9.642, 1.796, 5.835], [0.574, 0.648, 8.335], [4.1, 5.135, 12.433], [2.991, 2.075, 8.714], [6.883, 1.357, 11.714], [8.234, 5.179, 7.449], [8.297, 9.635, 11.618], [5.866, 0.78, 7.338], [6.44, 5.876, 23.33], [2.881, 3.173, 20.946], [4.691, 6.989, 23.039], [4.522, 4.475, 20.793], [6.438, 4.502, 24.802], [6.532, 1.521, 19.12], [1.192, 3.212, 24.43], [4.996, 5.346, 18.892], [2.941, 4.503, 24.801], [5.233, 2.813, 19.973], [8.191, 8.462, 24.426], [4.631, 9.464, 20.678], [1.193, 9.717, 22.844], [2.884, 5.622, 21.172], [8.346, 4.426, 20.803], [10.01, 3.17, 21.19], [2.939, 5.876, 23.328], [2.94, 9.752, 24.802], [9.941, 0.629, 23.326], [9.94, 4.505, 24.803], [2.941, 2.062, 24.857], [6.441, 7.312, 24.855], [1.267, 9.384, 20.685], [1.192, 4.466, 22.847], [1.188, 4.41, 20.718], [6.424, 5.451, 21.119], [0.692, 5.652, 19.088], [8.016, 8.823, 15.745], [2.424, 1.07, 13.564], [8.189, 4.467, 22.848], [8.191, 3.212, 24.43], [2.663, 9.535, 17.314], [9.941, 2.064, 24.854], [2.94, 7.311, 24.853], [4.691, 1.74, 23.04], [9.941, 7.315, 24.854], [4.461, 0.438, 19.075], [9.639, 6.998, 17.449], [1.205, 7.709, 16.142], [8.189, 9.716, 22.842], [0.97, 8.265, 18.81], [-0.062, 9.85, 17.053], [6.416, 8.269, 20.984], [9.854, 0.34, 21.231], [8.19, 6.991, 23.039], [3.429, 2.952, 17.896], [6.52, 0.15, 17.514], [8.553, 10.391, 16.969], [3.034, 0.435, 21.214], [6.54, 0.385, 20.917], [4.635, 9.757, 17.384], [6.44, 0.626, 23.33], [0.992, 4.884, 15.82], [1.064, 2.943, 19.232], [9.94, 9.755, 24.796], [1.192, 8.462, 24.426], [4.69, 9.714, 22.845], [1.192, 1.743, 23.04], [8.187, 9.482, 20.649], [9.998, 1.759, 19.784], [4.692, 4.464, 22.845], [6.441, 2.062, 24.856], [6.441, 9.753, 24.801], [4.691, 8.46, 24.429], [9.95, 5.658, 21.238], [8.19, 1.743, 23.039], [2.94, 0.626, 23.331], [2.821, 1.753, 19.573], [1.19, 6.992, 23.038], [6.51, 7.006, 19.363], [9.94, 5.877, 23.331], [4.692, 3.211, 24.428], [7.932, 3.985, 15.097], [8.056, 5.057, 13.372], [9.77, 6.289, 14.18], [8.086, 2.803, 19.63], [5.25, 0.048, 13.252], [6.249, 2.912, 17.483], [1.656, 4.808, 11.626], [1.115, 10.087, 12.771], [3.682, 0.044, 14.237], [2.113, 6.375, 13.668], [6.886, 6.668, 14.212], [9.933, 6.906, 19.108], [9.7, 2.546, 11.598], [0.483, 0.825, 11.757], [9.932, 8.272, 20.664], [4.194, 0.657, 15.811], [5.226, 8.504, 15.782], [2.75, 7.095, 11.168], [6.745, 7.577, 15.699], [8.29, 5.811, 19.341], [4.845, 3.988, 17.562], [2.979, 8.436, 20.753], [8.863, 1.606, 16.121], [1.204, 0.466, 19.426], [0.268, 10.089, 14.225], [0.824, 6.326, 14.997], [8.022, 8.325, 18.986], [8.554, 0.413, 18.996], [4.634, 4.75, 16.074]]}, "run_times": ["melt and quench of 2 cells with the learned potential PET-MAD, 64 runs (173 atoms): 3,303 to 6,552 s each on 4 vCPUs (AMD EPYC).", "r²SCAN relaxation, 128 runs (173 atoms): 122 to 1,024 s each on 16 vCPUs (AMD EPYC, Intel Xeon).", "HSE06 single point, 3 runs (173 atoms): 577 to 1,211 s each on 16 vCPUs (AMD EPYC, Intel Xeon)."]}